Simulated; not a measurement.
{"step": "CH2CC* → CHCC* + H*", "face": "W(110)", "about": "Part of a network of reactions for the thermal atomic layer deposition of W on itself. The slab was cut from the crystal at rev-vdW-DF2's lattice (a = 3.172 Å), and is 6.7 Å thick, with its lowest 50% of atoms held. In rev-vdW-DF2's tests of this slab with Cl, CO and an adatom, a finer k-mesh than the energies' moved an energy of adsorption by up to 0.04 eV (2.1%), a wider cell (where the site was the same) by 0.010 eV (0.5%), and more held layers by 0.02 eV (0.8%), where the percentages are of those energies' mean size.", "method": "Plane-wave PAW DFT in our DFT code. rev-vdW-DF2 made the structures and vibrations, from starts that learned potentials proposed, and r²SCAN+rVV10, optB88-vdW and RPBE are single points on those structures. optB88-vdW is close kin to rev-vdW-DF2, so their agreement shows little, and RPBE has no dispersion, so it binds large fragments too weakly. A star marks what is adsorbed. Each fragment is alone in its cell on a clean face, where a film that grows is crowded and rough. Energies are electronic, with no zero-point energy unless they say so. The slab is W64, with its lowest 32 atoms held, in a cell of 1.14 nm² by 22.5 Å, with a dipole correction. Its k-mesh is 3×3 for structures and 3×3 for energies, which are extrapolated from a Gaussian smearing of 0.2 eV. Each energy had a search for lower electronic states. rev-vdW-DF2's also tested for a magnet, and the other methods have spin only where it found one. Wavenumbers are with the slab held still, so by the reduced mass the stretch of a bond to one of its atoms is too low, by up to about half where that atom is much the lighter. Reactants and products are each at their lowest found, and apart, from runs that aren't among those timed here. Atoms count as bonded within 1.22 times the sum of their covalent radii plus 0.1 Å, and hollows of different stacking aren't told apart.", "search": "The learned potential PET-MAD began 18 scans and 40 guesses with the bonds half made, and refined the lowest, which it also tried at 24 other places. Another learned potential climbed from 32 copies of the lowest tops. DFT tried 2 of the lowest paths, and a lower one may exist. Moves between sites and conformers are taken to be faster than the step. One calculator jumped between all these structures, which is the likely cause of any warning on its trajectory's energy.", "known_errors": ["Against 15 barriers of small molecules on Ru, Rh, Ir and NiAl, derived from measurements (three are those of functionals that match molecular beams, one of them RPBE), the mean absolute error was 0.41 eV (46% of the mean size) in rev-vdW-DF2, 0.50 (55%) in r²SCAN+rVV10, 0.35 (39%) in optB88-vdW and 0.16 (18%) in RPBE. On average rev-vdW-DF2 put the 7 from the gas 0.56 eV (77%) too low, the 5 splittings on the surface 0.29 eV (31%) too low and the 3 recombinations 0.28 eV (22%) too high. In rev-vdW-DF2, 29 differences between them of over 0.2 eV (0.87 on average) were 58% off, and 86% had the right sign. So rev-vdW-DF2 missed our pass mark (0.2 eV and 25%, with differences under 50% off and 85% right in sign). RPBE met it. Trends between faces are barely tested. No measured case had a halogen, a precursor or a large ligand, or was on Mo or a silicide.", "A random 162 steps were searched again on PET-MAD alone, about three times as hard and from another seed. In rev-vdW-DF2 its top was over 0.1 eV lower (about 14% of a typical barrier) in 24, and that much higher in 11. Only 10 of the lower ones were converged saddles that lead to the products, and those were at most 0.5 eV lower.", "As a test of the program alone, VASP made r²SCAN+rVV10 single points on the same structures for 1099 steps of smaller fragments without spin. Its barriers differed from our DFT code's by a mean 0.004 eV (0.6% of their mean size), and by at most 0.03."], "outcome": "The top is a saddle that was converged on DFT's forces, with a negative curvature along its mode. DFT relaxations from its two sides gave the structures before and after it. Those could stop at 0.05 eV/Å, so either may be a shelf and no true minimum.", "top_above_the_reactants_eV": {"rev-vdW-DF2": 0.8, "r²SCAN+rVV10": 0.72, "optB88-vdW": 0.92, "RPBE": 0.94, "range": "0.22 eV, 26% of their mean size (0.20 eV without RPBE)"}, "reaction_energy_eV": {"rev-vdW-DF2": -0.29, "r²SCAN+rVV10": -0.48, "optB88-vdW": -0.18, "RPBE": -0.15, "range": "0.33 eV, 120% of their mean size (0.30 eV without RPBE)", "signs": "agree"}, "rates": {"about": "By transition-state theory, at kT/h over the highest in free energy of the top and the two sides, with no tunnelling, diffusion or count of equivalent paths. Where two fragments meet, a constant is per site, and is to be multiplied by both coverages. The adsorbate's atoms vibrate harmonically on a rigid slab, with imaginary modes and those under 50 cm⁻¹ raised to that, which understates the entropy of what is loosely bound.", "°C": [200, 300, 400], "forward": {"rev-vdW-DF2_zero_point_change_to_the_top_eV": -0.17, "rev-vdW-DF2_prefactor_over_the_top_at_300_°C_per_s": "6.3e+12", "log10_rate_constant_per_s": {"rev-vdW-DF2": [6.0, 7.3, 8.1], "r²SCAN+rVV10": [6.8, 7.9, 8.7], "optB88-vdW": [4.7, 6.2, 7.2], "RPBE": [4.5, 6.0, 7.1], "range": [2.3, 1.9, 1.6], "range_without_RPBE": [2.1, 1.7, 1.5]}}, "backward": {"rev-vdW-DF2_zero_point_change_to_the_top_eV": -0.03, "rev-vdW-DF2_prefactor_over_the_top_at_300_°C_per_s": "1.4e+13", "log10_rate_constant_per_s": {"rev-vdW-DF2": [1.7, 3.8, 5.2], "r²SCAN+rVV10": [0.6, 2.8, 4.4], "optB88-vdW": [1.7, 3.7, 5.2], "RPBE": [1.7, 3.8, 5.2], "range": [1.1, 1.0, 0.8], "range_without_RPBE": [1.1, 1.0, 0.8]}}}, "in_rev-vdW-DF2": {"apart": {"CH2CC*": "C to 3 W (×2); C to 1 W", "CHCC*": "C to 3 W (×3)", "H*": "H to 3 W"}, "along_the_path": {"before": {"eV_against_the_top_on_the_structures_mesh": -0.8, "parting_C3–H4_Å": 1.09, "bonded": "C to 3 W (×2); C to 1 W"}, "top": {"eV_against_the_top_on_the_structures_mesh": 0.0, "parting_C3–H4_Å": 1.43, "bonded": "C to 3 W (×2); C to 2 W; H to 1 W"}, "after": {"eV_against_the_top_on_the_structures_mesh": -0.99, "parting_C3–H4_Å": 2.85, "bonded": "C to 3 W (×3); H to 3 W"}}, "at_the_top": {"bonds_to_the_slab_Å": {"C1–W(s)": [2.02, 2.19, 2.24], "C2–W(s)": [2.22, 2.25, 2.33], "C3–W(s)": [2.26, 2.29], "H4–W(s)": [1.88]}, "own_bonds_Å": {"C1–C2": 1.39, "C2–C3": 1.44, "C3–H5": 1.09}, "bader_charge_e": -1.83, "bader_charges_e": {"C1": -0.79, "C2": -0.53, "C3": -0.49, "H4": -0.13, "H5": 0.11}, "work_function_eV": {"clean": 5.02, "with_it": 4.8}, "d_band_centre_of_the_bonded_atoms_when_clean_eV": 0.0, "largest_move_of_a_slab_atom_Å": 0.12, "wavenumbers_cm-1": "1007i 201 325 348 415 434 510 537 642 760 962 985 1330 1548 3053", "structure_Å": "C1 0.00 0.00 1.35; C2 -1.20 0.68 1.52; C3 -2.55 0.22 1.74; H4 -3.66 1.05 1.39; H5 -2.94 -0.06 2.72; W(s) 1.27 -0.91 0.07; W(s) 0.26 1.73 0.04; W(s) -1.57 -0.96 0.08; W(s) -2.53 1.79 0.08"}}, "run_times": ["a search for a fragment's poses with the learned potential PET-MAD (69 atoms): 283 s on 16 vCPUs (Intel Xeon).", "a search for a step's saddles with the learned potential PET-MAD (69 atoms): 229 s on 16 vCPUs (AMD EPYC).", "rev-vdW-DF2 search for a saddle and its ends in our DFT code, with the learned potential PET-MAD choosing the steps (69 atoms): 2,312 s on 16 vCPUs (Intel Xeon).", "rev-vdW-DF2 relaxation of a slab in our DFT code (64 atoms): 78 s on 16 vCPUs (Intel Xeon).", "rev-vdW-DF2 single point on a slab in our DFT code, with a search for lower electronic states, 3 runs (64 to 69 atoms): 35 to 337 s each on 16 vCPUs (AMD EPYC).", "r²SCAN+rVV10 single point on a slab in our DFT code, with a search for lower electronic states, 2 runs (64 to 69 atoms): 196 to 209 s each on 16 vCPUs (AMD EPYC, Intel Xeon).", "optB88-vdW single point on a slab in our DFT code, with a search for lower electronic states, 2 runs (64 to 69 atoms): 75 to 95 s each on 16 vCPUs (AMD EPYC, Intel Xeon).", "RPBE single point on a slab in our DFT code, with a search for lower electronic states, 2 runs (64 to 69 atoms): 36 to 52 s each on 16 vCPUs (AMD EPYC).", "searches for saddles and their ends with a learned potential, and not DFT (69 atoms): 22 s on one shared H100.", "rev-vdW-DF2 force constants of an adsorbate by finite differences in our DFT code (69 atoms): 1,844 s on 16 vCPUs (Intel Xeon)."]}